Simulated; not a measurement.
{"formula": "Ca3MnO4", "space_group": "C2/m", "property": "altermagnetism and spin splitting", "method": {"name": "r²SCAN+U (U = 1.7 eV on Mn)", "program": "dft", "known_error": "Its classing of a given order agreed with a second analysis for all 137 antiferromagnets in our tests, so it is as sure as the calculated order and structure."}, "notes": ["The remaining notes are on the crystal's structure and ground state.", "In our tests on oxides of divalent Mn or Ni, the gap in r²SCAN with a U was mostly too narrow, by up to 1.8 eV.", "r²SCAN+U can choose the wrong magnetic order, or give one to a crystal that really has none."], "structure": {"cell": {"a": 11.007, "b": 3.331, "c": 5.77, "beta": 99.89}, "sites": [["Ca", "2a", 0, 0, 0], ["Ca", "4i", 0.2489, 0, 0.7458], ["Mn", "2d", 0, 0.5, 0.5], ["O", "4i", 0.1198, 0, 0.3805], ["O", "4i", 0.3754, 0, 0.131]], "relaxed_in": "r²SCAN+U (U = 1.7 eV on Mn)", "starting_structure": "a calculated one from the Materials Project"}, "values": {"is_altermagnet": false, "largest_spin_moment_within_a_sphere_μB": 4.34}, "ground_state": {"method": "r²SCAN+U", "program": "dft", "energy_above_hull_meV_per_atom": 20, "magnetic_order": "antiferromagnetic"}, "notes_on_the_results": {"notes": ["In the calculated order, spins are opposed in all of the Mn–Mn pairs at 3.33 Å. The real crystal's pattern can be another.", "It isn't an altermagnet, since a translation takes one spin's atoms to the other's, which makes the two spins' bands the same at every k-point. None of the orders that were searched is one."]}}